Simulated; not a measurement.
{"step": "CH3CH2CH2* → CH3CHCH2* + H*", "face": "Ru(0001)", "about": "Part of a network of reactions for the thermal atomic layer deposition of Ru on itself. The slab was cut from the crystal at rev-vdW-DF2's lattice (a = 2.711, c = 4.276 Å), and is 6.4 Å thick, with its lowest 50% of atoms held. In rev-vdW-DF2's tests of this slab with Cl, CO and an adatom, a finer k-mesh than the energies' moved an energy of adsorption by up to 0.01 eV (0.5%), a wider cell (where the site was the same) by 0.01 eV (0.6%), and more held layers by 0.07 eV (3.3%), where the percentages are of those energies' mean size.", "method": "Plane-wave PAW DFT in our DFT code. rev-vdW-DF2 made the structures and vibrations, from starts that learned potentials proposed, and r²SCAN+rVV10, optB88-vdW and RPBE are single points on those structures. optB88-vdW is close kin to rev-vdW-DF2, so their agreement shows little, and RPBE has no dispersion, so it binds large fragments too weakly. A star marks what is adsorbed. Each fragment is alone in its cell on a clean face, where a film that grows is crowded and rough. Energies are electronic, with no zero-point energy unless they say so. The slab is Ru64, with its lowest 32 atoms held, in a cell of 1.02 nm² by 22.5 Å, with a dipole correction. Its k-mesh is 2×2 shifted for structures and 3×3 shifted for energies, which are extrapolated from a Gaussian smearing of 0.2 eV. Each energy had a search for lower electronic states. rev-vdW-DF2's also tested for a magnet, and the other methods have spin only where it found one. Wavenumbers are with the slab held still, so by the reduced mass the stretch of a bond to one of its atoms is too low, by up to about half where that atom is much the lighter. Reactants and products are each at their lowest found, and apart, from runs that aren't among those timed here. Atoms count as bonded within 1.22 times the sum of their covalent radii plus 0.1 Å, and hollows of different stacking aren't told apart.", "search": "The learned potential PET-MAD began 18 scans and 40 guesses with the bonds half made, and refined the lowest, which it also tried at 24 other places. Another learned potential climbed from 32 copies of the lowest tops. DFT tried 2 of the lowest paths, and a lower one may exist. Moves between sites and conformers are taken to be faster than the step. One calculator jumped between all these structures, which is the likely cause of any warning on its trajectory's energy.", "known_errors": ["Against 15 barriers of small molecules on Ru, Rh, Ir and NiAl, derived from measurements (three are those of functionals that match molecular beams, one of them RPBE), the mean absolute error was 0.41 eV (46% of the mean size) in rev-vdW-DF2, 0.50 (55%) in r²SCAN+rVV10, 0.35 (39%) in optB88-vdW and 0.16 (18%) in RPBE. On average rev-vdW-DF2 put the 7 from the gas 0.56 eV (77%) too low, the 5 splittings on the surface 0.29 eV (31%) too low and the 3 recombinations 0.28 eV (22%) too high. In rev-vdW-DF2, 29 differences between them of over 0.2 eV (0.87 on average) were 58% off, and 86% had the right sign. So rev-vdW-DF2 missed our pass mark (0.2 eV and 25%, with differences under 50% off and 85% right in sign). RPBE met it. Trends between faces are barely tested. No measured case had a halogen, a precursor or a large ligand, or was on Mo or a silicide.", "A random 162 steps were searched again on PET-MAD alone, about three times as hard and from another seed. In rev-vdW-DF2 its top was over 0.1 eV lower (about 14% of a typical barrier) in 24, and that much higher in 11. Only 10 of the lower ones were converged saddles that lead to the products, and those were at most 0.5 eV lower.", "As a test of the program alone, VASP made r²SCAN+rVV10 single points on the same structures for 1099 steps of smaller fragments without spin. Its barriers differed from our DFT code's by a mean 0.004 eV (0.6% of their mean size), and by at most 0.03."], "outcome": "The top is a saddle that was converged on DFT's forces, with a negative curvature along its mode. DFT relaxations from its two sides gave the structures before and after it. Those could stop at 0.05 eV/Å, so either may be a shelf and no true minimum.", "top_above_the_reactants_eV": {"rev-vdW-DF2": 0.12, "r²SCAN+rVV10": 0.09, "optB88-vdW": 0.19, "RPBE": 0.21, "range": "0.12 eV, 79% of their mean size (0.10 eV without RPBE)"}, "reaction_energy_eV": {"rev-vdW-DF2": -0.52, "r²SCAN+rVV10": -0.6, "optB88-vdW": -0.46, "RPBE": -0.39, "range": "0.21 eV, 43% of their mean size (0.14 eV without RPBE)", "signs": "agree"}, "rates": {"about": "By transition-state theory, at kT/h over the highest in free energy of the top and the two sides, with no tunnelling, diffusion or count of equivalent paths. Where two fragments meet, a constant is per site, and is to be multiplied by both coverages. The adsorbate's atoms vibrate harmonically on a rigid slab, with imaginary modes and those under 50 cm⁻¹ raised to that, which understates the entropy of what is loosely bound.", "°C": [200, 300, 400], "forward": {"rev-vdW-DF2_zero_point_change_to_the_top_eV": -0.11, "rev-vdW-DF2_prefactor_over_the_top_at_300_°C_per_s": "4.3e+12", "log10_rate_constant_per_s": {"rev-vdW-DF2": [12.5, 12.6, 12.6], "r²SCAN+rVV10": [12.9, 12.9, 12.9], "optB88-vdW": [11.8, 12.0, 12.1], "RPBE": [11.5, 11.8, 11.9], "range": [1.4, 1.1, 1.0], "range_without_RPBE": [1.1, 0.9, 0.8]}}, "backward": {"rev-vdW-DF2_zero_point_change_to_the_top_eV": 0.0, "rev-vdW-DF2_prefactor_over_the_top_at_300_°C_per_s": "1.0e+13", "log10_rate_constant_per_s": {"rev-vdW-DF2": [6.1, 7.3, 8.2], "r²SCAN+rVV10": [5.6, 6.9, 7.9], "optB88-vdW": [6.0, 7.3, 8.1], "RPBE": [6.5, 7.7, 8.5], "range": [0.9, 0.8, 0.6], "range_without_RPBE": [0.5, 0.4, 0.3]}}}, "in_rev-vdW-DF2": {"apart": {"CH3CH2CH2*": "C to 3 Ru; C to 1 Ru; H to 1 Ru", "CH3CHCH2*": "C to 3 Ru; H to 1 Ru; C to 1 Ru", "H*": "H to 3 Ru"}, "along_the_path": {"before": {"eV_against_the_top_on_the_structures_mesh": -0.1, "parting_C4–H5_Å": 1.18, "bonded": "C to 3 Ru; C to 1 Ru; H to 1 Ru"}, "top": {"eV_against_the_top_on_the_structures_mesh": 0.0, "parting_C4–H5_Å": 1.49, "bonded": "C to 3 Ru; C to 1 Ru; H to 1 Ru"}, "after": {"eV_against_the_top_on_the_structures_mesh": -0.47, "parting_C4–H5_Å": 2.35, "bonded": "C to 3 Ru; H to 1 Ru (×2); C to 1 Ru; H to 3 Ru"}}, "at_the_top": {"bonds_to_the_slab_Å": {"C1–Ru(s)": [2.2, 2.33, 2.34], "C4–Ru(s)": [2.25], "H5–Ru(s)": [1.71]}, "own_bonds_Å": {"C1–H2": 1.14, "C1–H3": 1.14, "C1–C4": 1.48, "C4–C7": 1.52}, "bader_charge_e": -0.24, "bader_charges_e": {"C1": -0.3, "C4": -0.06, "C7": 0.03}, "work_function_eV": {"clean": 5.3, "with_it": 4.44}, "d_band_centre_of_the_bonded_atoms_when_clean_eV": -1.46, "largest_move_of_a_slab_atom_Å": 0.12, "wavenumbers_cm-1": "834i 74 110 190 202 235 329 423 452 552 683 870 990 993 1085 1091 1126 1166 1229 1302 1357 1416 1426 1740 2467 2516 2902 2969 3000 3010", "structure_Å": "C1 0.00 0.00 1.71; H2 -0.09 1.10 1.99; H3 -0.99 -0.49 1.99; C4 1.16 -0.65 2.37; H5 2.17 -1.30 1.50; H6 0.89 -1.60 2.85; C7 2.07 0.23 3.20; H8 2.30 1.17 2.68; H9 1.58 0.47 4.16; H10 3.03 -0.27 3.42; Ru(s) 1.33 -0.76 0.12; Ru(s) -0.03 1.62 0.03; Ru(s) -1.41 -0.78 0.03"}}, "run_times": ["a search for a fragment's poses with the learned potential PET-MAD (74 atoms): 162 s on 16 vCPUs (AMD EPYC).", "a search for a step's saddles with the learned potential PET-MAD (74 atoms): 631 s on 16 vCPUs (AMD EPYC).", "rev-vdW-DF2 search for a saddle and its ends in our DFT code, with the learned potential PET-MAD choosing the steps (74 atoms): 303 s on 16 vCPUs (AMD EPYC).", "rev-vdW-DF2 relaxation of a slab in our DFT code (64 atoms): 29 s on 16 vCPUs (AMD EPYC).", "rev-vdW-DF2 single point on a slab in our DFT code, with a search for lower electronic states, 3 runs (64 to 74 atoms): 16 to 310 s each on 16 vCPUs (AMD EPYC).", "r²SCAN+rVV10 single point on a slab in our DFT code, with a search for lower electronic states, 2 runs (64 to 74 atoms): 112 to 130 s each on 16 vCPUs (AMD EPYC).", "optB88-vdW single point on a slab in our DFT code, with a search for lower electronic states, 2 runs (64 to 74 atoms): 32 to 45 s each on 16 vCPUs (AMD EPYC).", "RPBE single point on a slab in our DFT code, with a search for lower electronic states, 2 runs (64 to 74 atoms): 24 to 44 s each on 16 vCPUs (AMD EPYC).", "searches for saddles and their ends with a learned potential, and not DFT (74 atoms): 9 s on one shared H100.", "rev-vdW-DF2 force constants of an adsorbate by finite differences in our DFT code, 2 runs (74 atoms): 323 to 388 s each on 16 vCPUs (AMD EPYC)."]}